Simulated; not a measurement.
{"formula": "Rh2IrIn4", "space_group": "R-3m", "property": "electric field gradients and quadrupole couplings", "method": {"name": "r²SCAN", "program": "dft", "known_error": "These runs use's own PAW data, which differ from the ground state's."}, "notes": ["The gradients are for atoms at rest. Vzz is the tensor's principal value of largest size. A coupling is the size of eQVzz/h, for the isotope's tabulated quadrupole moment Q (Stone, IAEA, INDC(NDS)-0833, 2021). A site's number counts its element's sites in the structure's order.", "Spin–orbit coupling is left out, which can move the gradients at and beside Ir and In. In our tests it moved some heavy elements' by next to nothing, and Bi's in Bi₂Se₃ by over half.", "At Rh, In1 and In2, a coarser mesh of k-points may change the gradient by up to a quarter, or by 0.04 × 10²¹ V/m² where it is small."], "caution": "Some of these results are doubtful; see the notes after them.", "values": {"sites": {"Rh": {"Vzz_1e21_V_per_m2": -1.32, "asymmetry": 0.0}, "Ir": {"Vzz_1e21_V_per_m2": -1.26, "asymmetry": 0.0, "Vzz_axis": "along c (towards a neighbouring In)", "isotope": "191Ir", "quadrupole_coupling_size_MHz": 24.8, "highest_NQR_line_MHz": 12.4}, "In1": {"Vzz_1e21_V_per_m2": -12.8, "asymmetry": 0.0, "isotope": "115In", "quadrupole_coupling_size_MHz": 238, "highest_NQR_line_MHz": 39.7}, "In2": {"Vzz_1e21_V_per_m2": 10.9, "asymmetry": 0.0, "isotope": "115In", "quadrupole_coupling_size_MHz": 204, "highest_NQR_line_MHz": 34.0}}}, "structure": {"cell": {"a": 4.517, "c": 21.824}, "sites": [["Rh", "6c", 0, 0, 0.2535], ["Ir", "3a", 0, 0, 0], ["In", "6c", 0, 0, 0.1288], ["In", "6c", 0, 0, 0.3801]], "relaxed_in": "r²SCAN", "starting_structure": "a calculated one from the Alexandria database"}, "ground_state": {"method": "r²SCAN", "program": "dft", "energy_above_hull_meV_per_atom": 38, "magnetic_order": "none"}, "notes_on_the_results": {"notes": ["At Ir, a coarser mesh of k-points changes the gradient by 6%.", "By Löwdin's projections in the DFT code, Ir's d orbitals hold 8.25 electrons, and dxy + dx²−y² − (dxz + dyz)/2 − dz² is +0.02, with z along the axis of Vzz. These counts move charge from anions to cations, so they compare only between sites with like neighbours, and to about 0.03 electron. A positive imbalance makes Vzz more positive, but uneven p orbitals, which aren't counted, often outweigh it.", "The gradient at Ir is less sure than the known error says."]}, "run_times": {"this_property": ["r²SCAN single point with electric field gradients (7 atoms, 2,916 k-points): 77 s on 4 vCPUs (Intel Xeon).", "r²SCAN single point with electric field gradients on a coarser k-mesh as a check (7 atoms, 1,372 k-points): 16 s on 4 vCPUs (Intel Xeon).", "r²SCAN single point (7 atoms, 864 k-points): 17 s on 4 vCPUs (AMD EPYC).", "Together these used 7.3 vCPU-minutes."]}}